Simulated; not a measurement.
{"material": "amorphous Hf₅₄Y₄₆ oxide", "nominal_atomic_percent": {"Hf": 19.49, "O": 63.9, "Y": 16.61}, "how_its_cells_were_made": "The learned potential PET-MAD-S 1.6 cooled 6 melts of about 97 atoms (starting temperature 4400 to 4500 K) at 98 to 860 K/ps, with its pressure corrected to DFT's, to 45% of their starting temperature, and then to 300 K in a few ps. VASP, in r²SCAN+rVV10 without spin, then relaxed each glass's atoms and volume at 0 K. Springs kept the hot anions from pairing. So fast a quench leaves more disorder than a real glass has, and the composition may really crystallise or unmix.", "cells": 6, "density": {"method": "The volume that VASP's r²SCAN+rVV10 gave after the learned potential's quench.", "known_error": "It was 4% from the measured density (root mean square) in 45 oxide glasses and dense films.", "g_per_cm3": 7.63}, "thermal_conductivity": {"method": "Calculated by the harmonic theory of Allen and Feldman, in r²SCAN+rVV10 without spin, by our plane-wave PAW DFT code. That relaxed each cell's atoms again at its volume, to 0.003 eV/Å, and found its force constants by perturbation theory, at 500 eV and Γ. They were interpolated to 4×4×4 wavevectors, with the long-ranged forces of the Born charges. A mode's diffusivity sums its couplings to the others by the heat flux, and we gave that sum's delta function a Gaussian's standard deviation of 1.1 meV, which is four spacings of the lower half of the modes. The modes have Bose–Einstein statistics, and the structure is frozen at every temperature. Anharmonicity, the long free paths of sound waves, any electrons' heat and a film's interfaces are left out.", "known_error": "It usually reads low, and it failed its check on films. For about 55 bulk oxide glasses at room temperature, it gave a median 0.8 of the measured value, and 0.65 to 1.1 for eight in ten. About a quarter of those were measured as diffusivities, which we multiplied by our own heat capacities. For 19 oxide and nitride films the median was 0.8 too, but that range was 0.5 to 1.6, and it predicted the changes between one laboratory's films no better than assuming none. In–Zn and In–Ga–Zn oxides read 0.45 to 0.75, and no oxide of Hf or Zr could be checked. Other temperatures are nearly unchecked, and the cold values can be much lower still, as Si₃N₄'s was at 100 K.", "numerical_tests": "In tests on three to fourteen oxide cells each, other k-points, a higher cutoff or HSE06 moved the value at 300 K by under 2%. Twice the atoms moved Al₂O₃'s by 2%, and SiO₂'s by −1 ± 8%. VASP's force constants, with our own sum, agreed within 3% in two cells.", "at_300_k_w_per_m_k": 0.868, "its_standard_error_over_the_cells": 0.02, "by_cell_at_300_k_w_per_m_k": {"1": 0.86, "2": 0.798, "3": 0.887, "4": 0.879, "5": 0.885, "6": 0.901}, "thermal_diffusivity_at_300_k_mm2_per_s": 0.35, "by_temperature_w_per_m_k": {"100 K": 0.443, "150 K": 0.609, "200 K": 0.728, "250 K": 0.811, "300 K": 0.868, "400 K": 0.938, "500 K": 0.976, "600 K": 0.998}}, "minimum_thermal_conductivity": {"method": "Cahill and Pohl's formula, for comparison, with the speeds of sound from Voigt's averages of VASP's r²SCAN+rVV10 elastic constants. For those a learned potential proposed how the ions follow a strain.", "known_error": "For about 75 oxides and nitrides, the value at 300 K was a median 1.0 times the measured one, and 0.7 to 1.6 for eight in ten. Such cells' Young's moduli average about a fifth under the measured ones, so the speeds are probably a tenth low.", "longitudinal_and_transverse_speeds_km_per_s": [4.89, 2.53], "at_300_k_w_per_m_k": 0.9, "at_high_temperature_w_per_m_k": 1.0}, "thermodynamics": {"method": "Our harmonic sums over the same r²SCAN+rVV10 modes of our DFT code, at constant volume.", "known_error": "They weren't checked against measurements. They leave out anharmonicity, expansion, the glass transition and the configurational entropy.", "heat_capacity_j_per_g_k": {"100 K": 0.139, "150 K": 0.208, "200 K": 0.26, "250 K": 0.298, "300 K": 0.325, "400 K": 0.359, "500 K": 0.377, "600 K": 0.388}, "vibrational_entropy_at_300_k_j_per_k_and_mole_of_atoms": 21.0, "zero_point_energy_mev_per_atom": 63.5}, "vibrations": {"method": "Our sums over the same harmonic r²SCAN+rVV10 modes and Allen–Feldman diffusivities of our DFT code, with the cells pooled. A participation ratio is 1 where all atoms share a mode's energy equally.", "known_error": "They weren't checked against measurements. In four cells of various glasses, VASP's wavenumbers agreed within about 5 cm⁻¹ (root mean square). So small a cell describes the lowest band poorly, and overstates a localised mode's participation ratio.", "columns": ["per cent of the modes", "their mean diffusivity in mm²/s", "per cent of the conductivity at 300 K", "their mean participation ratio at Γ", "per cent of the infrared intensity at Γ, by the Born charges of every cell"], "by_wavenumber_per_cm": {"0 to 50": [1.8, 0.846, 5.7, 0.2, 0.2], "50 to 100": [7.7, 0.514, 14.3, 0.25, 1.0], "100 to 150": [10.9, 0.416, 16.1, 0.27, 1.9], "150 to 200": [9.6, 0.387, 12.8, 0.33, 4.0], "200 to 250": [8.8, 0.304, 9.0, 0.36, 9.2], "250 to 300": [8.1, 0.282, 7.2, 0.39, 14.0], "300 to 350": [7.4, 0.295, 6.5, 0.35, 17.7], "350 to 400": [7.4, 0.316, 6.6, 0.34, 15.9], "400 to 450": [7.8, 0.3, 6.1, 0.33, 11.9], "450 to 500": [7.3, 0.286, 5.1, 0.32, 8.1], "500 to 550": [6.5, 0.27, 3.9, 0.3, 5.8], "550 to 600": [5.0, 0.276, 2.8, 0.27, 4.3], "600 to 650": [4.1, 0.261, 1.9, 0.26, 2.6], "650 to 700": [3.0, 0.242, 1.2, 0.22, 1.4], "700 to 750": [2.7, 0.156, 0.6, 0.15, 1.2], "750 to 800": [1.7, 0.08, 0.2, 0.09, 0.8], "800 to 850": [0.3, 0.028, 0.0, 0.04, 0.2]}}, "dielectric_response": {"method": "Perturbation theory in r²SCAN+rVV10 by our DFT code, on a shifted 2×2×2 mesh, with the ions' part from the harmonic modes at Γ. One soft mode can dominate that part in a cell, so these are medians over every cell.", "known_error": "These weren't themselves checked against measurements. In 356 oxide cells both constants were a median 2% above those of a method in VASP, whose static constant erred by about 25% against measured oxides. That one was 1.6 to 1.8 times too high for five of nine films with much La or Zr, and only 0.4 to 0.6 of the four highest measured constants, those of Nb₂O₅, SrTa₂O₆, LaLuO₃ and a bismuth borate.", "electronic_dielectric_constant": 4.24, "static_dielectric_constant": 20.7, "mean_born_charges_e": {"Hf": 4.84, "O": -2.48, "Y": 3.86}}, "notes_on_the_results": {"remarks": ["2 of the 6 melts showed Bragg peaks at first, and ended amorphous only when cooled again, faster."]}, "run_times": ["r²SCAN+rVV10 relaxation, perturbation theory with a field and Allen–Feldman sums in our DFT code, 6 runs (97 atoms): 492 to 736 s each on 16 vCPUs (AMD EPYC)."]}